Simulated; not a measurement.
{"formula": "TiCoAs", "space_group": "F-43m", "property": "Pockels effect", "method": {"name": "r²SCAN perturbation theory for χ⁽²⁾, the Raman tensors, the Born charges and the vibrations at Γ, in a clamped cell at 0 K and at low optical frequency", "program": "The DFT code, with our own scripts for combining those by Veithen, Gonze and Ghosez's formula", "known_error": "In our tests on three crystals whose gaps in r²SCAN are under 1.5 eV, CdSe's r was 0.9 times the measured one, GaAs's 1.4 times, and CuCl's had the wrong sign."}, "notes": ["r is in Voigt's notation, with x, y and z along a, b and c. Symmetry gives the entries that aren't listed, and all change sign in the inverted crystal.", "Each largest value is over all polarisations of the light and directions of the field. The field's sense, which isn't given, is the one that makes r positive, and its parts' signs follow that.", "A field E changes the refractive index n by −n³rE/2.", "A direction in square brackets is a lattice vector's.", "The remaining notes are on the crystal's structure and ground state.", "The gap in r²SCAN is typically 20 to 30% too narrow, by our tests."], "values": {"largest_r_pm_per_V": 1.31, "largest_n3r_pm_per_V": 96.8, "largest_n3r_over_the_permittivity_along_the_field_pm_per_V": 3.44, "of_the_largest_r": {"light_polarised": "along [111]", "field": "along [111]", "electrons_part_pm_per_V": 0.12, "ions_part_pm_per_V": 1.19, "clamped_permittivity_along_the_field": 28.1, "vibrations_that_give_most": [{"frequency_cm-1": 289, "part_pm_per_V": 1.28, "kinetic_energy": "56% on Ti and 44% on Co"}]}, "r_pm_per_V": {"r41": -1.13}, "electrons_parts_pm_per_V": {"r41": -0.1}, "ions_parts_pm_per_V": {"r41": -1.03}, "refractive_index": 4.201}, "structure": {"cell": {"a": 5.566}, "sites": [["Ti", "4a", 0, 0, 0], ["Co", "4c", 0.25, 0.25, 0.25], ["As", "4b", 0.5, 0.5, 0.5]], "relaxed_in": "r²SCAN", "starting_structure": "a calculated one from the Open Quantum Materials Database"}, "ground_state": {"method": "r²SCAN", "program": "dft", "energy_above_hull_meV_per_atom": 0, "magnetic_order": "none"}, "notes_on_the_results": {"notes": ["The electrons' response keeps r²SCAN's own gap, which is about 1.5 eV on its k-mesh, though a mesh can miss the band edges. The cell is clamped, as above its acoustic resonances, so the part that a piezoelectric strain adds is left out.", "The product n³r is largest for about the same light and field as r.", "The ratio of n³r to the clamped permittivity along the field is largest for about the same light and field as r."]}, "run_times": {"this_property": ["r²SCAN DFPT Raman tensors and χ⁽²⁾ with their ground state (3 atoms, 6×6×6 k-mesh, further k-points of its own for the field's response): 15 s on 16 vCPUs (Intel Xeon).", "r²SCAN DFPT Γ-point phonons, permittivity and Born charges with their ground state (3 atoms, 7×7×7 k-mesh, further k-points of its own for the field's response): 21 s on 4 vCPUs (Intel Xeon).", "Together these used 5.4 vCPU-minutes."]}}